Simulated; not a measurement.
{"formula": "Ni5Cu2Zn", "space_group": "I4/mmm", "property": "Bader charges", "method": {"name": "r²SCAN, with Bader's analysis of the density", "program": "our DFT code", "known_error": "In our tests on over 100 crystals, our DFT code's and VASP's mean charges of an element differed by 0.01 e in the median, and by about 0.3 e at most, in perchlorates, where our DFT code's match a calculation with all the electrons."}, "notes": ["A Bader charge is not an oxidation state: in a salt it's usually smaller, and in an alloy it also counts how the atoms share the space.", "Our own script averages the atoms' charges, and gives any maximum of the density on a bond between two like atoms of a non-metal or metalloid to those atoms.", "Electrons between the atoms, as in an electride, count as an atom's unless the density has a maximum there.", "The remaining notes are on the crystal's structure and ground state.", "r²SCAN can give a metal moments that are too large, or that the real one lacks, and can choose the wrong order."], "caution": "The crystal's structure or ground state is in some doubt; see the notes after the results.", "values": {"mean_charges_e": {"Ni": -0.07, "Cu": 0.02, "Zn": 0.32}, "mean_basin_volumes_Å3": {"Ni": 11.1, "Cu": 10.9, "Zn": 10.3}}, "structure": {"cell": {"a": 3.541, "c": 13.978}, "sites": [["Ni", "2a", 0, 0, 0], ["Ni", "8g", 0, 0.5, 0.1243], ["Cu", "4e", 0, 0, 0.2501], ["Zn", "2b", 0, 0, 0.5]], "relaxed_in": "r²SCAN", "starting_structure": "a calculated one from the Alexandria database"}, "ground_state": {"method": "r²SCAN", "program": "our DFT code", "energy_above_hull_meV_per_atom": 38, "magnetic_order": "ferromagnetic", "kind_of_order_is_decided_in_this_method": false}, "notes_on_the_results": {"notes": ["The remaining notes are on the crystal's structure and ground state.", "The magnetic order is undecided, since the lowest states are too close to rank with confidence."]}, "run_times": {"this_property": ["Our DFT code, r²SCAN single point with Bader charges (8 atoms, 1,024 k-points, spin-polarised): 1.7 min on 4 vCPUs (AMD EPYC)."]}}